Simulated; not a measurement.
{"property": "formation energy and charge levels of a defect in a 2D semiconductor or insulator", "host": "monolayer MoSSe (Janus 2H)", "formula": "MoSSe", "defect": "Mo on a site of S", "symbol": "Mo_S", "series": ["Atoms on a site of S, in monolayer MoSSe, with what is put in changing", "Monolayers with Mo on the site of an anion, with the host changing"], "method": "Plane-wave PAW DFT in our DFT code, on a free-standing monolayer that repeats only in its plane, with no symmetry and no vibrations. r²SCAN+rVV10 made 104 rough relaxations in a cell of 48 sites at one k-point, from different sites, remade bonds, random moves and net spins, and from the lowest neutral shapes among 120 relaxations in the learned potential PET-MAD and in another. r²SCAN+rVV10 relaxed the lowest few at each charge in the main cell of 108 sites at Γ, and HSE06, which has no dispersion here, relaxed the lowest few of those, and each charge's shape at the next. r²SCAN+rVV10 also tried HSE06's lowest. rev-vdW-DF2 relaxed only r²SCAN+rVV10's lowest, or failing that HSE06's. Each of these three functionals has its own lattice, which is held. Forces were brought under 0.025 eV/Å. The charges from −2 to +2 were tried. The screened hybrid is a single point on HSE06's structure. It is r²SCAN with a share of exact exchange that follows the sheet's calculated screening, from 6% at short range to 100% at long range. Spin–orbit coupling is only in the values that name it, which are single points with any moment along the normal. Each listed charge's lowest state in the main cell was tested by our DFT code's search for lower electronic states. A charged cell is corrected to a lone defect by our own form of the dielectric-slab correction (after Komsa and others, Phys. Rev. X 4, 031044), with r²SCAN+rVV10's static polarisabilities and the far atoms' potentials.", "lab_check_and_known_error": "This kind missed its lab check for levels, sites and ionisation energies, and passed it for the type of doping. The levels were measured by tunnelling in Mo and W dichalcogenides on substrates, while these sheets are free, and are themselves uncertain by 0.1 to 0.35 eV. With spin–orbit shifts added, HSE06's one-electron levels missed 21 measured depths by 0.30 eV on average (14% of the gap, against a mark of 10%), mostly by being shallower, and ordered 87% of clearly different pairs rightly. Its charge transition levels missed 12 by 0.29 eV (15%), the screened hybrid's by 0.27 (14%), and both ordered only 55% rightly. HSE06 had the measured type of doping in 24 of 26 cases, and the site, shape or spin in 10 of 14, some of them measured on thicker crystals, and two hosts' ionisation energies missed by 3% on average. Before doubtful measurements were set aside those were 25 of 29, 10 of 15 and, for three hosts, 6%. No formation energy was checked against a measurement. In r²SCAN+rVV10, and mostly in Mo and W dichalcogenides, a cell about twice as large moved formation energies and levels by 0.02 eV on average (under 1% of the mean energy or gap), though a shallow carrier's can move by 0.2. In that functional VASP repeated 49 formation energies to 0.02 eV on average (0.7% of their mean size), and 99 levels to under 0.01 eV (0.3% of the gap). In 59 cases from across this kind, a search with three times the starts found an HSE06 state that was over 0.1 eV lower (4% of a typical gap) at 10 of 195 charges, by up to 0.85 eV, though at none in a Mo or W dichalcogenide.", "definitions": "A defect counts as named while its guests stay near their sites and no other atom leaves its own by most of a bond. Other defects of the same atoms, such as swaps, weren't searched in full. Charge transition levels are thermodynamic, between the lowest shapes and spins found at each charge, and include the weakly screened energy of charging a sheet in vacuum. Of the band gaps, only the screened hybrid's and G₀W₀'s have that energy too, so a level just beyond another method's edge (a negative depth) can be inside a free sheet's gap. The screened hybrid's depths can be a few tenths of an eV too large, as its gap is mostly wider than G₀W₀'s and lacks spin–orbit coupling. A substrate or a dielectric would narrow the gap, and make donors and acceptors shallower. A carrier spreads over the cell if its mean weight on the outer half of the atoms is over 60% of that on all. A charge that is only such a carrier isn't counted, and a method that doesn't hold a charge has no value for its levels. A defect that is positive at mid-gap acts as a donor, and one that is negative as an acceptor, while a neutral one may still be a deep trap. There two charges are given where a level lies within 0.1 eV, and a neutral defect's spread carrier counts as given up. The screening length is 2π times the in-plane polarisability. One-electron levels are Kohn–Sham eigenvalues above that method's valence band, aligned by the far atoms with no charge correction. They're among the ten bands on either side of the last filled one, less those that spread over the cell. Without spin or spin–orbit coupling each holds two electrons. HSE06's solid reservoirs have r²SCAN+rVV10's cells, which are scaled to its own minimum unless they hold layers, chains or molecules. In a limit that is rich in one of the host's elements, the monolayer sets the other's, and no further compound is considered. A method in which the monolayer is unstable against its elements has no such limits. Heights count from the bent sheet, and nearest atoms are in Å from the defect's middle, with z along the normal. Moments are Hirshfeld's. A small v is a vacancy.", "notes": ["In HSE06 the level to the charge +2 lies well inside the valence band, and isn't listed.", "At the charge -2, HSE06 didn't hold a further electron at the defect."], "host_values": {"vacuum": "Energies count from the mean of the two faces' vacuum levels. In HSE06 that of the S face, at positive z, lies 0.78 eV above the Se face's.", "lattice_constants_Å": {"HSE06": [3.215], "r²SCAN+rVV10": [3.237], "rev-vdW-DF2": [3.236]}, "bonds_in_HSE06_Å": {"Mo–S": [2.4], "Mo–Se": [2.5]}, "band_gap_eV": {"HSE06": 2.1, "screened hybrid": 2.59, "r²SCAN+rVV10": 1.67, "rev-vdW-DF2": 1.61, "r²SCAN+rVV10 with spin–orbit coupling": 1.6, "G₀W₀ from r²SCAN, on HSE06's structure": 2.33}, "valence_band_from_the_vacuum_eV": {"HSE06": -6.07, "screened hybrid": -6.33, "r²SCAN+rVV10": -5.88, "rev-vdW-DF2": -5.86, "r²SCAN+rVV10 with spin–orbit coupling": -5.82}, "static_screening_length_in_r²SCAN+rVV10_Å": 46.3, "formation_energy_eV_per_formula_unit": {"HSE06": -2.58, "r²SCAN+rVV10": -2.38, "rev-vdW-DF2": -2.23}}, "formation_energy_when_neutral_eV": {"from bcc Mo and α-S": {"HSE06": 5.14, "r²SCAN+rVV10": 5.44, "rev-vdW-DF2": 5.52}}, "charge_with_the_Fermi_level_at_mid_gap": {"HSE06": "0", "screened hybrid": "0", "r²SCAN+rVV10": "0", "rev-vdW-DF2": "0"}, "charges_stable_within_the_gap": {"HSE06": [1, 0, -1], "screened hybrid": [1, 0, -1]}, "charge_transition_levels": [{"transition": "(+1/0)", "from_the_vacuum_eV": {"HSE06": -5.54, "screened hybrid": -5.48, "r²SCAN+rVV10": -5.47, "rev-vdW-DF2": -5.42, "r²SCAN+rVV10 with spin–orbit coupling": -5.47}, "above_the_valence_band_eV": {"HSE06": 0.53, "screened hybrid": 0.86, "r²SCAN+rVV10": 0.41, "rev-vdW-DF2": 0.45, "r²SCAN+rVV10 with spin–orbit coupling": 0.35}, "below_the_conduction_band_eV": {"HSE06": 1.57, "screened hybrid": 1.74, "r²SCAN+rVV10": 1.26, "rev-vdW-DF2": 1.17, "r²SCAN+rVV10 with spin–orbit coupling": 1.25}}, {"transition": "(0/-1)", "from_the_vacuum_eV": {"HSE06": -4.57, "screened hybrid": -4.55, "r²SCAN+rVV10": -4.56, "rev-vdW-DF2": -4.43, "r²SCAN+rVV10 with spin–orbit coupling": -4.55}, "above_the_valence_band_eV": {"HSE06": 1.5, "screened hybrid": 1.78, "r²SCAN+rVV10": 1.32, "rev-vdW-DF2": 1.43, "r²SCAN+rVV10 with spin–orbit coupling": 1.26}, "below_the_conduction_band_eV": {"HSE06": 0.61, "screened hybrid": 0.81, "r²SCAN+rVV10": 0.35, "rev-vdW-DF2": 0.18, "r²SCAN+rVV10 with spin–orbit coupling": 0.33}}], "agreement_of_the_methods": "HSE06, r²SCAN+rVV10 and rev-vdW-DF2 agree on the sign of the formation energy from the elements, and span 0.38 eV, or 7% of the largest. HSE06, screened hybrid, r²SCAN+rVV10 and rev-vdW-DF2 agree on its charge at mid-gap. From the vacuum, the 4 functionals' (+1/0) levels span 0.12 eV, or 6% of HSE06's gap. From the vacuum, the 4 functionals' (0/-1) levels span 0.14 eV, or 7% of HSE06's gap.", "states": [{"charge": 1, "method": "HSE06", "net_spin_μB": 1, "structure": "One Mo lies 0.30 Å outwards and 0.64 Å sideways from a site of S, with 2 S at 2.54 Å and 4 Mo at 2.54 (×2), 2.98 and 3.57 Å.", "largest_moments_μB": ["Mo 1.06", "Mo 0.09", "Mo -0.08", "Mo -0.08", "Mo -0.08"], "Bader_charges_e": ["Mo +0.69"], "one_electron_levels_in_the_gap_eV": {"HSE06": ["1.47: up, empty, 75% on Mo, 14% on S, 10% on Se", "1.63: up, empty, 83% on Mo, 11% on S, 5% on Se", "1.97: up, empty, 76% on Mo, 14% on S, 10% on Se", "1.68: down, empty, 74% on Mo, 14% on S, 13% on Se", "1.96: down, empty, 81% on Mo, 12% on S, 8% on Se", "2.06: down, empty, 72% on Mo, 14% on S, 14% on Se"], "r²SCAN+rVV10 with spin–orbit coupling": ["0.04: filled", "0.90: empty", "0.98: empty", "1.05: empty", "1.40: empty", "1.48: empty", "1.52: empty"]}, "charge_correction_eV": 0.81, "nearest_atoms": ["Mo 0.00 0.00 1.80", "Mo -2.05 1.18 -0.01", "S 2.51 0.28 1.54", "S 1.01 -2.31 1.55", "Mo 1.06 1.23 -0.16", "Mo -0.54 -1.54 -0.16", "S 0.99 3.00 1.47", "S -2.10 -2.36 1.48", "S -3.66 0.30 1.54", "S -2.09 3.02 1.54", "Se -0.55 0.31 -1.82", "Mo 2.65 -1.54 -0.03"], "next_states_found": [{"higher_by_eV": {"HSE06": 0.35}, "net_spin_μB": 3, "structure": "One Mo lies 0.48 Å outwards and 0.70 Å sideways from a site of S, with 2 S at 2.51 and 2.59 Å and 4 Mo at 2.67 (×2), 3.19 and 3.59 Å."}]}, {"charge": 0, "method": "HSE06", "net_spin_μB": 2, "structure": "One Mo lies 0.35 Å outwards and 0.19 Å sideways from a site of S, with 3 Mo at 2.57 and 2.72 (×2) Å and 2 S at 2.94 Å.", "largest_moments_μB": ["Mo 2.21", "Mo -0.26", "Mo -0.21", "Mo -0.21", "Mo 0.10", "Mo 0.10", "Mo 0.09"], "Bader_charges_e": ["Mo +0.61"], "one_electron_levels_in_the_gap_eV": {"HSE06": ["0.11: up, filled, 79% on Mo, 13% on S, 9% on Se", "0.14: up, filled, 78% on Mo, 13% on S, 9% on Se", "1.72: up, empty, 82% on Mo, 12% on S, 6% on Se", "0.12: down, filled, 75% on Mo, 16% on Se, 10% on S"], "r²SCAN+rVV10 with spin–orbit coupling": ["0.09: filled", "0.32: filled", "0.42: filled", "1.06: empty"]}, "nearest_atoms": ["Mo 0.00 0.00 1.85", "Mo 1.59 1.08 -0.08", "Mo -1.58 1.08 -0.08", "Mo 0.00 -1.63 -0.13", "S -1.57 -2.46 1.50", "S 1.57 -2.46 1.50", "S -1.55 2.88 1.52", "S 1.55 2.88 1.52", "S -3.13 0.18 1.51", "S 3.14 0.18 1.51", "Se 0.00 0.20 -1.80"], "next_states_found": [{"higher_by_eV": {"HSE06": 0.29}, "net_spin_μB": 4, "structure": "One Mo lies 0.56 Å outwards and 0.31 Å sideways from a site of S, with 3 Mo at 2.76 (×2) and 2.99 Å and 2 S at 2.91 Å."}]}, {"charge": -1, "method": "HSE06", "net_spin_μB": 3, "structure": "One Mo lies 0.41 Å outwards from a site of S, with 3 Mo at 2.74 Å.", "largest_moments_μB": ["Mo 3.23", "Mo -0.30", "Mo -0.30", "Mo -0.30", "Mo 0.13", "Mo 0.13", "Mo 0.13"], "Bader_charges_e": ["Mo +0.54"], "one_electron_levels_in_the_gap_eV": {"HSE06": ["0.17 (×2): up, filled, 75% on Mo, 14% on Se, 11% on S", "0.46 (×2): up, filled, 83% on Mo, 9% on S, 7% on Se", "0.68: up, filled, 83% on Mo, 11% on S, 6% on Se", "0.41 (×2): down, filled, 73% on Mo, 16% on Se, 11% on S"], "r²SCAN+rVV10 with spin–orbit coupling": ["0.03: filled", "0.16: filled", "0.32: filled", "0.35: filled", "0.67: filled", "0.77: filled", "0.85: filled"]}, "charge_correction_eV": 0.67, "nearest_atoms": ["Mo 0.00 0.00 1.93", "Mo -1.62 0.94 -0.06", "Mo 0.00 -1.87 -0.07", "Mo 1.62 0.94 -0.07", "S 3.13 0.00 1.52", "S 1.56 2.71 1.52", "S -1.56 2.71 1.52", "S 1.57 -2.71 1.52", "S -1.57 -2.71 1.52", "S -3.13 -0.01 1.52", "Se 0.00 0.00 -1.71"]}], "lowest_neutral_shapes_of_the_search": [{"method": "r²SCAN+rVV10, roughly, in the small cell", "above_the_lowest_eV": 0.0, "net_spin_μB": 2, "structure": "One Mo lies 0.32 Å outwards and 0.24 Å sideways from a site of S, with 3 Mo at 2.53 and 2.72 (×2) Å and 2 S at 2.91 and 2.93 Å."}, {"method": "r²SCAN+rVV10, roughly, in the small cell", "above_the_lowest_eV": 0.34, "net_spin_μB": 0, "structure": "One Mo lies 0.83 Å sideways from a site of S, with 4 Mo at 2.43 (×2), 2.98 and 3.27 Å and 2 S at 2.49 Å."}, {"method": "r²SCAN+rVV10, roughly, in the small cell", "above_the_lowest_eV": 0.34, "net_spin_μB": 4, "structure": "One Mo lies 0.51 Å outwards and 0.36 Å sideways from a site of S, with 3 Mo at 2.71, 2.76 and 3.00 Å and 2 S at 2.85 and 2.91 Å."}, {"method": "r²SCAN+rVV10, roughly, in the small cell", "above_the_lowest_eV": 0.65, "net_spin_μB": 0, "structure": "One Mo lies 1.20 Å sideways from a site of S, with 4 Mo at 2.27, 2.67, 3.10 and 3.37 Å and 3 S at 2.38, 2.54 and 2.61 Å. Of the host's atoms, these have drawn apart: Mo–S from 2.41 to 3.29 Å."}], "run_times": ["r²SCAN+rVV10 single point in our DFT code (48 atoms): 18 s on 4 vCPUs (AMD EPYC).", "r²SCAN+rVV10 rough relaxations of the search, up to eight in turn, in our DFT code, 22 runs (48 atoms): 144 to 2,616 s each on 4 vCPUs (AMD EPYC, Intel Xeon).", "relaxations with a learned potential, and not DFT (48 atoms): 12 s on one shared H100.", "relaxations with the learned potential PET-MAD, and not DFT (48 atoms): 119 s on 16 vCPUs (AMD EPYC).", "r²SCAN+rVV10 single point in our DFT code, 6 runs (108 atoms): 30 to 98 s each on 16 vCPUs (AMD EPYC, Intel Xeon).", "r²SCAN+rVV10 relaxation in our DFT code, 13 runs (108 atoms): 52 to 435 s each on 16 vCPUs (AMD EPYC, Intel Xeon).", "HSE06 single point in our DFT code (108 atoms): 18 s on one H200.", "HSE06 relaxation in our DFT code, 15 runs (108 atoms): 11 to 25 s each on one H200.", "HSE06 search for a lower electronic state in our DFT code, 4 runs (108 atoms): 32 to 60 s each on one H200.", "r²SCAN+rVV10 search for a lower electronic state in our DFT code, 4 runs (108 atoms): 193 to 1,261 s each on 16 vCPUs (AMD EPYC, Intel Xeon).", "screened hybrid single point in our DFT code (108 atoms): 24 s on one H200.", "screened hybrid single point with a search for a lower electronic state in our DFT code, 4 runs (108 atoms): 47 to 111 s each on one H200.", "rev-vdW-DF2 single point in our DFT code (108 atoms): 30 s on 16 vCPUs (AMD EPYC).", "rev-vdW-DF2 relaxation with a search for a lower electronic state in our DFT code, 4 runs (108 atoms): 79 to 197 s each on 16 vCPUs (AMD EPYC, Intel Xeon).", "r²SCAN+rVV10 spin–orbit single point in our DFT code (108 atoms): 14 s on one H200.", "r²SCAN+rVV10 spin–orbit single point with a search for a lower electronic state in our DFT code, 4 runs (108 atoms): 19 to 51 s each on one H200."]}